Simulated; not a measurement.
{"formula": "FeS", "space_group": "Cmme", "property": "orbital make-up of the electronic states", "method": {"name": "r²SCAN+rVV10, with Löwdin's projections of the states", "program": "our DFT code", "known_error": "In our tests on 61 crystals, our DFT code and VASP agreed within 0.05 eV on a centre and 1 point on a share nine times in ten, but another choice of orbitals often changes a share by 10 to 60% of itself, and typically moves a centre by 0.1 eV, or by 0.3 for an early metal's d and 0.7 for a metal's p."}, "notes": ["Our DFT code projects the states on free atoms' orbitals, made orthogonal by Löwdin's method, and our own script averages over energy, so counts and shares are approximate.", "A shell's centre is the mean energy of the middle 80% of its filled states, over all its element's atoms, and its marks are the means around their 10% and 90% points. Its count includes its share of the bonds, so a formally empty shell has one too.", "Energies are from the valence-band top, and states are counted down to −12 eV, or −17 for S 3p. A shell may have gaps between its marks, so its centre is a mean and needn't be a level. Weight in a distant band can pull a mark far out, and the centre too.", "The shares of the highest filled and the lowest empty state are means over any states that are degenerate with them. Those within 0.3 eV can differ, since a flatter band nearby can outweigh that state.", "The rest of the states lies in shells that aren't named, such as most elements' outer s, or in no orbital, as between the atoms. Most metals' empty p shells aren't projected on, so their neighbours' counts and shares take in part of that weight.", "The remaining notes are on the crystal's structure and ground state.", "In square sheets of Fe in tetrahedra, r²SCAN gives moments that are too large, and often a gap. Real crystals with such sheets are mostly metals, with smaller moments or, as in FeSe and LiFeAs, no magnetic order.", "r²SCAN+rVV10 can choose the wrong magnetic order, or give one to a crystal that really has none."], "caution": "The crystal's structure or ground state is in some doubt; see the notes after the results.", "values": {"filled_shells": {"Fe 3d": {"electrons_per_atom": 6.5, "centre_eV": -3.08, "lower_mark_eV": -5.4, "upper_mark_eV": -0.7}, "S 3p": {"electrons_per_atom": 4.7, "centre_eV": -4.3, "lower_mark_eV": -6.1, "upper_mark_eV": -1.5}}, "shares_within_0.3_eV_of_the_valence_band_top_percent": {"Fe 3d": 84, "S 3p": 6, "the rest": 10}, "shares_within_0.3_eV_of_the_conduction_band_bottom_percent": {"Fe 3d": 84, "S 3p": 8, "the rest": 8}, "shares_of_the_highest_filled_state_percent": {"Fe 3d": 84, "S 3p": 9, "the rest": 7}, "shares_of_the_lowest_empty_state_percent": {"Fe 3d": 78, "S 3p": 13, "the rest": 9}}, "structure": {"cell": {"a": 5.303, "b": 5.51, "c": 5.025}, "sites": [["Fe", "4a", 0.25, 0, 0], ["S", "4g", 0, 0.25, 0.2506]], "relaxed_in": "r²SCAN+rVV10", "starting_structure": "a calculated one from the Open Quantum Materials Database"}, "ground_state": {"method": "r²SCAN+rVV10", "program": "our DFT code", "energy_above_hull_meV_per_atom": 0, "magnetic_order": "antiferromagnetic"}, "notes_on_the_results": {"notes": ["The remaining notes are on the crystal's structure and ground state.", "The crystal's relaxation moved far from the starting structure.", "The crystal's relaxation began in space group Cmce with 8 atoms in the primitive cell, and ended within 0.03 Å of the higher symmetry of space group Cmme."]}, "run_times": {"this_property": ["Our DFT code, r²SCAN+rVV10 single point with density of states (16 atoms, 108 k-points, 660-point k-mesh for the density of states, spin-polarised): 88 s on 16 vCPUs (AMD EPYC)."]}}